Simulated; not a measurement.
{"formula": "TaFe6Al5", "space_group": "P2/m", "property": "plasma frequency and Fermi velocity", "method": {"name": "r²SCAN", "program": "The DFT code and BoltzTraP2 26.3.1", "known_error": "In our tests on 28 metals, its plasma frequencies missed the measured ones by 13% in the median and were mostly too high, most of all in the magnets Fe and FeSn, at 1.7 and 2.6 times the measured."}, "notes": ["BoltzTraP2 interpolated the bands from 4513 irreducible k-points. The sums over the Fermi surface are at 300 K, without spin–orbit coupling. The plasma frequency is Drude's, unscreened. All electrons are taken to have one mean free path λ, which isn't calculated. Correlations that make electrons heavier are left out.", "These are the figures of the magnetic order that is given, and can change much with that order.", "The remaining notes are on the crystal's structure and ground state.", "r²SCAN puts the magnetic metals Cr, Fe and Co too low in energy beside many of their compounds, so one that has been made can seem unstable, most of all where that element is among its competing phases.", "r²SCAN can give a metal moments that are too large, or that the real one lacks, and can choose the wrong order."], "structure": {"cell": {"a": 4.134, "b": 5.887, "c": 6.462, "beta": 106.21}, "sites": [["Ta", "1a", 0, 0, 0], ["Fe", "2j", 0.5, 0.2523, 0], ["Fe", "4o", 0.1412, 0.2531, 0.3493], ["Al", "1b", 0, 0.5, 0], ["Al", "2m", 0.3628, 0, 0.6758], ["Al", "2n", 0.3677, 0.5, 0.6799]], "relaxed_in": "r²SCAN", "starting_structure": "a calculated one from the Alexandria database"}, "values": {"plasma_frequency_eV": 2.09, "rms_fermi_velocity_1e5_m_per_s": 2.04, "resistivity_times_mean_free_path_1e-16_ohm_m2": 26.6, "lowest_plasma_frequency_eV": 1.19, "highest_plasma_frequency_eV": 2.97, "resistivity_times_mean_free_path_along_best_axis_1e-16_ohm_m2": 14.8, "resistivity_times_mean_free_path_along_worst_axis_1e-16_ohm_m2": 54.6}, "ground_state": {"method": "r²SCAN", "program": "dft", "energy_above_hull_meV_per_atom": 72, "magnetic_order": "antiferromagnetic"}, "notes_on_the_results": {"notes": ["The plasma frequency is 2.97 eV at 6° from [10−1], 1.69 at 21° from the normal to the bc plane and 1.19 along b, with a root mean square of 2.09. On their own k-mesh, these sums have 0.51 states per eV and atom at the Fermi level.", "The resistivity times λ is 14.8 × 10⁻¹⁶ Ω m² at 19° from c, 37.2 at 19° from the normal to the bc plane and 54.6 along b, with a harmonic mean of 26.6.", "The remaining notes are on the crystal's structure and ground state.", "The crystal's relaxation began in space group Cmmm with 12 atoms in the primitive cell, and didn't keep that symmetry."]}, "run_times": {"this_property": ["r²SCAN single point with band energies, 26 runs (24 atoms, 288 k-points, spin-polarised): from 69 s (bands at 77 k-points) to 2.7 min (bands at 347 k-points) on 16 vCPUs (AMD EPYC), summing to 56 min.", "BoltzTraP2, band interpolation and Boltzmann transport, 4 runs (24 atoms, 22 bands): from 6 s (77 irreducible k-points) to 18 s (1,505 irreducible k-points) on 4 vCPUs (AMD EPYC), summing to 41 s.", "BoltzTraP2, band interpolation and Boltzmann transport (24 atoms, 22 bands, 4,513 irreducible k-points): 60 s on 32 vCPUs (AMD EPYC).", "Together these used 16 vCPU-hours."]}}